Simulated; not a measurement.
{"property": "hyperfine couplings of a paramagnetic defect, as ESR and ENDOR would see them", "host": "monoclinic ZrO₂", "formula": "ZrO2", "defect": "Co on a site of Zr", "symbol": "Co_Zr", "charge": -1, "spin_S": "2", "method": "Every coupling is calculated by DFT, and not measured, in the plane-wave PAW program VASP 6.6.1 (a patched build), with the tensors as in Szász, Hornos, Marsman and Gali (Phys. Rev. B 88, 075202). Each is under its method's name: the screened hybrid HSE06; DD-PBE0, an unscreened hybrid with a share of 1/ε∞ = 0.206 of exact exchange (with ε∞ from r²SCAN in our DFT code); the meta-GGA r²SCAN; or the GGA PBEsol. With less exact exchange a trapped carrier tends to spread further. The cell has 144 sites, on r²SCAN's lattice from our DFT code, with the Γ point alone, a cutoff of 400 eV and the PAW files Co_pv, O and Zr_sv_GW. The starting structure and the spin came from an earlier search over sites, shapes and spins, in r²SCAN and HSE06 in our DFT code. HSE06 relaxed it at that spin, aiming at forces under 0.05 eV/Å. Each method was then made self-consistent at that one structure and spin, from HSE06's orbitals. The contact term includes VASP's perturbative term for the core's polarisation at Co and O, which VASP finds with a GGA's potential in every method. It leaves out the frozen core's polarisation at Zr. No zero-field splitting is given, since this method can't give one for spins on heavier atoms or on separate anions. The calculation is scalar-relativistic, with no spin–orbit coupling, and so has no g shift and no orbital term. It has no vibrations either. Nuclear spins, moments and abundances are from EasySpin's table, after Stone (IAEA INDC(NDS)-0658 and 0650).", "lab_check": "For transition-metal guests' own nuclei, the method missed its check against 28 measured couplings: HSE06's median error in a coupling's size was 39%, with 8 within 30%. DD-PBE0's was 39%, r²SCAN's 51% and PBEsol's 48%. Even the 16 d³ and d⁵ ions of V to Fe, which have little orbital moment, were all too small in size in HSE06, by 30 to 57%. The 5 d⁷ and d⁸ ions of Co, Ni and Cu, whose orbital term is left out, were all too large, by 15 to 216%. For nuclei other than transition-metal guests' own, the method passed its check against 73 measured couplings of 45 centres: HSE06's median error in a coupling's size was 7%, with 65 within 30%. DD-PBE0's was 7%, r²SCAN's 10% and PBEsol's 19%. HSE06's median error in 16 measured quadrupole couplings' sizes was 8%, and 58 of 71 centres had the point group of their source's model. Signs weren't checked, and many of the measured values were read from abstracts or from others' tables. Another 8 measured centres have no finished calculation.", "known_error": "In tests in HSE06 on a few centres, the largest coupling of the atom with the most spin changed by up to 7% in a cell twice as large (5 centres, in SiC, AlN, Si₃N₄ and HfO₂), by up to 3% with a higher cutoff and finer grids (9 centres), and by under 1% when relaxed further (10). In the first two of those tests, weaker couplings changed by up to 11% and 6%. All of those were at the Γ point. For five more centres in smaller cells of InGaZnO₄, In₂O₃ and ZnO, three of them at a mean-value point, the higher cutoff and finer grids changed none by over 4%. In narrower gaps the spin reaches further, and the errors are larger: for Se⁺ in Si, in PBEsol, 512 sites on a mesh changed the nearest Si's coupling by about 20%, and a weaker one by over a factor of two. Each PAW file was tested on a few small radicals or free ions, against all-electron X2C in PySCF in the same functional, with the coupling's operator by our own code. Each isotope below has VASP's error in a for the worst test with s-like spin, and for the worst with pure p or d spin, whose a comes from polarisation alone, where there was such a test. Those errors are percentages of the all-electron HSE06 value, and a positive one lies on the side away from zero. With p or d spin, much of r²SCAN's and PBEsol's difference from HSE06 in a is this error in the core's treatment, so b and the atoms' spins compare the functionals more fairly. The field gradients weren't tested in that way. Quadrupole couplings of B, Zn, Ga, Ge and In may be somewhat off. Searching 47 defects again, with three times the random moves, found a state that was over 0.1 eV lower at 5 of their 154 stable charges (3%), all in oxides.", "definitions": "Couplings are for H = S·A·I, with the state's whole spin S, and include the sign of the isotope's magnetic moment. The isotropic part a is the contact term. The axial part b is half of the dipolar principal value of largest size, so an axial tensor has a + 2b along its axis and a − b across it. At g = 2, 28.0 MHz splits a line by 1 mT. Vzz is the electric field gradient's principal value of largest size, and η is |Vxx − Vyy|/|Vzz|. In the methods other than HSE06, b and Vzz are from the principal values whose axes lie nearest to HSE06's. An atom's spin is the net spin, in electrons, of all the space that is nearer to it than to any other atom, so a vacancy's is shared among its neighbours. The parts by angular momentum are those within its PAW sphere, which misses much of a diffuse orbital and can take in some of a neighbour's. Places are in Å from the defect's middle. They and the axes are in the Cartesian frame of the primitive cell below. A small v is a vacancy.", "notes": ["Spin lies in the d shell of Co. Except in high-spin d⁵ and octahedral d³, the missing orbital term can change its couplings by up to a factor of three, or even their sign.", "A small a of Zr is rough, and wasn't used in finding the point group. The couplings were calculated with VASP's fine grid doubled. "], "structure_in_HSE06": {"in_words": "One Co lies on a 7-fold site of Zr, with 6 O at 1.89 to 2.33 Å.", "atoms_as_element_x_y_z_spin": ["Co 0.00 0.00 0.00 3.20", "O -1.50 1.13 -0.18 0.21", "O -0.97 -1.46 0.86 0.16", "O -0.66 -0.69 -1.77 0.14", "O 1.64 -1.06 -0.80 0.10", "O 0.83 1.46 1.57 0.05", "O 1.27 1.61 -1.10 0.04", "O 1.40 -1.15 1.92 0.02"]}, "spin_on_all_atoms_by_element": {"HSE06": {"Co": 3.2, "O": 0.78, "Zr": 0.02}, "DD-PBE0": {"Co": 3.17, "O": 0.81, "Zr": 0.03}, "r²SCAN": {"Co": 3.07, "O": 0.9, "Zr": 0.03}, "PBEsol": {"Co": 2.94, "O": 1.01, "Zr": 0.06}}, "isotopes": {"⁵⁹Co": {"I": "7/2", "γ/2π_MHz/T": 10.077, "Q_barn": 0.42, "natural_abundance_percent": 100.0, "tests_on_radicals": {"with pure d spin": {"all_electron_a_in_HSE06_MHz": -307, "VASP's_error_percent": {"HSE06": 6, "r²SCAN": 34, "PBEsol": 7}}}}, "¹⁷O": {"I": "5/2", "γ/2π_MHz/T": -5.774, "Q_barn": -0.0256, "natural_abundance_percent": 0.038, "tests_on_radicals": {"with s-like spin": {"all_electron_a_in_HSE06_MHz": -275, "VASP's_error_percent": {"HSE06": 3, "r²SCAN": 15, "PBEsol": 6}}, "with pure p spin": {"all_electron_a_in_HSE06_MHz": -58.8, "VASP's_error_percent": {"HSE06": 5, "r²SCAN": 69, "PBEsol": 19}}, "VASP's_error_in_b_in_HSE06_percent": 2}}, "⁹¹Zr": {"I": "5/2", "γ/2π_MHz/T": -3.975, "Q_barn": -0.176, "natural_abundance_percent": 11.22, "tests_on_radicals": {"with pure d spin": {"all_electron_a_in_HSE06_MHz": 241, "VASP's_error_percent": {"HSE06": 16, "r²SCAN": 58}}, "with s-like spin": {"all_electron_a_in_HSE06_MHz": -255, "VASP's_error_percent": {"HSE06": -12, "r²SCAN": -9, "PBEsol": -10}}, "VASP's_error_in_b_in_HSE06_percent": 0}}}, "about_the_shells": "No symmetry was imposed on the runs. The approximate point group has those of the crystal's operations that keep the nearby atoms within 0.07 Å (0.2 Å in a flexible network, if its bonds match), and the main spins and their couplings within 15%, in HSE06 or on a mesh if one was run. Spins and tensors are averaged over it, since the supercell and its k-point often have less symmetry than the defect. Where they split like nuclei by more than that, the group found is too low. A shell is the nuclei of one element that lie about as far from the defect's middle and whose principal values match within about 5% of the largest, by symmetry or by chance. Its values are their mean, and its place, neighbours and axis are those of one of them. Only the defect's own atoms, those with the most spin and the most strongly coupled are given, and none that lies nearly as close to the defect's image in the next cell. The values are for one frozen structure, whose spin can be gathered on fewer atoms than ESR finds. A real centre that hops or tunnels between like distortions shows their average, and one on another of the host's sites may differ.", "approximate_point_group": "C1", "shells": [{"nucleus": "⁵⁹Co", "count": 1, "role": "the defect's own and the one with the most spin in HSE06", "place_Å": "0.00 0.00 0.00", "neighbours": "5 O at 1.89 to 2.30 Å", "spin_on_each_atom": {"HSE06": 3.204, "DD-PBE0": 3.165, "r²SCAN": 3.072, "PBEsol": 2.936}, "spin_in_its_sphere_in_HSE06": {"s": 0.002, "p": 0.019, "d": 3.149}, "isotropic_a_MHz": {"HSE06": -165, "DD-PBE0": -158, "r²SCAN": -136, "PBEsol": -120}, "core's_part_of_a_in_HSE06_MHz": -208, "axial_b_MHz": {"HSE06": 46.0, "DD-PBE0": 45.0, "r²SCAN": 39.9, "PBEsol": 39.2}, "principal_values_in_HSE06_MHz": [-223, -198, -72.9], "axis_of_b_in_HSE06": "-0.46 0.89 0.01", "quadrupole_coupling_eQVzz/h_MHz": {"HSE06": 186, "DD-PBE0": 181, "r²SCAN": 156, "PBEsol": 154}, "η_in_HSE06": 0.43}, {"nucleus": "¹⁷O", "count": 1, "place_Å": "-1.50 1.13 -0.18", "from_the_nearest_atom_with_the_most_spin_Å": 1.89, "neighbours": "1 Co at 1.89 Å and 2 Zr at 2.06 to 2.16 Å", "spin_on_each_atom": {"HSE06": 0.213, "DD-PBE0": 0.22, "r²SCAN": 0.235, "PBEsol": 0.246}, "spin_in_its_sphere_in_HSE06": {"s": 0.01, "p": 0.178}, "isotropic_a_MHz": {"HSE06": -19.3, "DD-PBE0": -18.8, "r²SCAN": -21.6, "PBEsol": -16.9}, "core's_part_of_a_in_HSE06_MHz": 7.29, "axial_b_MHz": {"HSE06": -4.16, "DD-PBE0": -4.07, "r²SCAN": -3.99, "PBEsol": -3.31}, "principal_values_in_HSE06_MHz": [-27.6, -16.7, -13.5], "axis_of_b_in_HSE06": "0.88 -0.47 0.01", "quadrupole_coupling_eQVzz/h_MHz": {"HSE06": -2.53, "DD-PBE0": -2.44, "r²SCAN": -2.17, "PBEsol": -1.86}, "η_in_HSE06": 0.29}, {"nucleus": "¹⁷O", "count": 1, "place_Å": "-0.66 -0.69 -1.77", "from_the_nearest_atom_with_the_most_spin_Å": 2.01, "neighbours": "1 Co at 2.01 Å and 2 Zr at 2.03 to 2.04 Å", "spin_on_each_atom": {"HSE06": 0.141, "DD-PBE0": 0.145, "r²SCAN": 0.149, "PBEsol": 0.158}, "spin_in_its_sphere_in_HSE06": {"s": 0.008, "p": 0.123}, "isotropic_a_MHz": {"HSE06": -14.6, "DD-PBE0": -14.3, "r²SCAN": -16.0, "PBEsol": -13.4}, "core's_part_of_a_in_HSE06_MHz": 5.02, "axial_b_MHz": {"HSE06": -5.9, "DD-PBE0": -5.92, "r²SCAN": -5.8, "PBEsol": -5.55}, "principal_values_in_HSE06_MHz": [-26.4, -9.64, -7.71], "axis_of_b_in_HSE06": "0.31 0.34 0.89", "quadrupole_coupling_eQVzz/h_MHz": {"HSE06": -1.97, "DD-PBE0": -1.98, "r²SCAN": -1.81, "PBEsol": -1.87}, "η_in_HSE06": 0.71}, {"nucleus": "¹⁷O", "count": 1, "place_Å": "-0.97 -1.46 0.86", "from_the_nearest_atom_with_the_most_spin_Å": 1.95, "neighbours": "1 Co at 1.95 Å and 2 Zr at 2.08 to 2.14 Å", "spin_on_each_atom": {"HSE06": 0.16, "DD-PBE0": 0.167, "r²SCAN": 0.186, "PBEsol": 0.204}, "spin_in_its_sphere_in_HSE06": {"s": 0.009, "p": 0.134}, "isotropic_a_MHz": {"HSE06": -17.3, "DD-PBE0": -17.1, "r²SCAN": -19.4, "PBEsol": -16.1}, "core's_part_of_a_in_HSE06_MHz": 5.41, "axial_b_MHz": {"HSE06": 3.63, "DD-PBE0": 3.73, "r²SCAN": 3.97, "PBEsol": 4.01}, "principal_values_in_HSE06_MHz": [-24.5, -17.5, -10.1], "quadrupole_coupling_eQVzz/h_MHz": {"HSE06": -2.76, "DD-PBE0": -2.72, "r²SCAN": -2.5, "PBEsol": -2.43}, "η_in_HSE06": 0.31}, {"nucleus": "¹⁷O", "count": 1, "place_Å": "1.64 -1.06 -0.80", "from_the_nearest_atom_with_the_most_spin_Å": 2.11, "neighbours": "1 Co at 2.11 Å and 3 Zr at 2.15 to 2.27 Å", "spin_on_each_atom": {"HSE06": 0.101, "DD-PBE0": 0.104, "r²SCAN": 0.113, "PBEsol": 0.12}, "spin_in_its_sphere_in_HSE06": {"s": 0.006, "p": 0.085}, "isotropic_a_MHz": {"HSE06": -10.9, "DD-PBE0": -10.8, "r²SCAN": -12.6, "PBEsol": -10.6}, "core's_part_of_a_in_HSE06_MHz": 3.45, "axial_b_MHz": {"HSE06": -3.85, "DD-PBE0": -3.89, "r²SCAN": -4.01, "PBEsol": -3.89}, "principal_values_in_HSE06_MHz": [-18.6, -7.73, -6.41], "axis_of_b_in_HSE06": "0.81 -0.48 -0.34", "quadrupole_coupling_eQVzz/h_MHz": {"HSE06": -1.56, "DD-PBE0": -1.59, "r²SCAN": -1.66, "PBEsol": -1.61}, "η_in_HSE06": 0.29}, {"nucleus": "¹⁷O", "count": 1, "place_Å": "0.83 1.46 1.57", "from_the_nearest_atom_with_the_most_spin_Å": 2.3, "neighbours": "3 Zr at 2.12 to 2.25 Å and 1 Co at 2.30 Å", "spin_on_each_atom": {"HSE06": 0.048, "DD-PBE0": 0.051, "r²SCAN": 0.058, "PBEsol": 0.066}, "spin_in_its_sphere_in_HSE06": {"s": 0.004, "p": 0.042}, "isotropic_a_MHz": {"HSE06": -7.27, "DD-PBE0": -7.31, "r²SCAN": -8.6, "PBEsol": -7.92}, "core's_part_of_a_in_HSE06_MHz": 1.66, "axial_b_MHz": {"HSE06": -2.48, "DD-PBE0": -2.54, "r²SCAN": -2.76, "PBEsol": -2.84}, "principal_values_in_HSE06_MHz": [-12.2, -4.99, -4.59], "axis_of_b_in_HSE06": "0.49 0.61 0.63", "quadrupole_coupling_eQVzz/h_MHz": {"HSE06": -1.05, "DD-PBE0": -1.05, "r²SCAN": -1.06, "PBEsol": -1.15}, "η_in_HSE06": 0.72}, {"nucleus": "¹⁷O", "count": 1, "place_Å": "1.27 1.61 -1.10", "from_the_nearest_atom_with_the_most_spin_Å": 2.33, "neighbours": "3 Zr at 2.11 to 2.21 Å and 1 Co at 2.33 Å", "spin_on_each_atom": {"HSE06": 0.042, "DD-PBE0": 0.043, "r²SCAN": 0.047, "PBEsol": 0.052}, "spin_in_its_sphere_in_HSE06": {"s": 0.004, "p": 0.036}, "isotropic_a_MHz": {"HSE06": -7.3, "DD-PBE0": -7.36, "r²SCAN": -8.24, "PBEsol": -7.94}, "core's_part_of_a_in_HSE06_MHz": 1.41, "axial_b_MHz": {"HSE06": -2.32, "DD-PBE0": -2.35, "r²SCAN": -2.42, "PBEsol": -2.44}, "principal_values_in_HSE06_MHz": [-11.9, -5.09, -4.89], "axis_of_b_in_HSE06": "0.55 0.71 -0.43", "quadrupole_coupling_eQVzz/h_MHz": {"HSE06": -1.26, "DD-PBE0": -1.29, "r²SCAN": -1.36, "PBEsol": -1.44}, "η_in_HSE06": 0.31}, {"nucleus": "⁹¹Zr", "count": 1, "place_Å": "-2.73 2.61 0.58", "from_the_nearest_atom_with_the_most_spin_Å": 3.82, "neighbours": "7 O at 2.05 to 2.29 Å", "spin_on_each_atom": {"HSE06": 0.01, "DD-PBE0": 0.011, "r²SCAN": 0.011, "PBEsol": 0.015}, "spin_in_its_sphere_in_HSE06": {"s": 0.004, "p": 0.001, "d": 0.006, "f": 0.001}, "isotropic_a_MHz": {"HSE06": -5.32, "DD-PBE0": -5.43, "r²SCAN": -5.16, "PBEsol": -5.9}, "axial_b_MHz": {"HSE06": -0.71, "DD-PBE0": -0.73, "r²SCAN": -0.74, "PBEsol": -0.78}, "principal_values_in_HSE06_MHz": [-6.74, -4.64, -4.58], "axis_of_b_in_HSE06": "-0.62 0.71 0.32", "quadrupole_coupling_eQVzz/h_MHz": {"HSE06": -26.4, "DD-PBE0": -26.3, "r²SCAN": -25.8, "PBEsol": -25.5}, "η_in_HSE06": 0.49}], "agreement_between_methods": {"about": "Each is against HSE06. The overlap is 1 − Σ|s − s′|/Σ(|s| + |s′|) over all atoms, and is 1 where their spins are the same. The counts and the mean are over the shells above that have a principal value of 5 MHz or more in HSE06, and the mean is of the changes' sizes, in the principal value whose axis lies nearest to that of HSE06's largest. DD-PBE0 has nearly HSE06's share of exact exchange in this host, so their agreement is little test.", "DD-PBE0": {"overlap_of_the_atoms'_spins": 0.99, "shells_with_the_same_sign_of_a": "8 of 8", "same_strongest_shell": true, "mean_change_in_the_largest_principal_value_percent": 2}, "r²SCAN": {"overlap_of_the_atoms'_spins": 0.97, "shells_with_the_same_sign_of_a": "8 of 8", "same_strongest_shell": true, "mean_change_in_the_largest_principal_value_percent": 9}, "PBEsol": {"overlap_of_the_atoms'_spins": 0.93, "shells_with_the_same_sign_of_a": "8 of 8", "same_strongest_shell": true, "mean_change_in_the_largest_principal_value_percent": 10}}, "host_crystal": {"space_group": "P2_1/c", "primitive_cell_Å": ["5.1534 0.0000 -0.0098", "0.0000 5.2249 0.0000", "-0.8617 0.0000 5.2606"], "supercell_matrix": [[-1, -2, -1], [1, -2, 1], [-2, 1, 1]], "nearest_image_Å": 12.5}, "run_times": ["a rough start in PBEsol or PBEsol+U, an HSE06 relaxation, and the couplings in HSE06 and then in the three other methods, in VASP (144 atoms): 15,855 s on 16 vCPUs (Intel Xeon)."]}